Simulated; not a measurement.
{"film": "amorphous Ga–Zn oxide (Ga:Zn = 5:1)", "defect": "one added H", "method": "Plane-wave PAW DFT in VASP 6.6.1, with the potentials In_d, Ga_d_GW, Zn, O and H, at 450 eV, in a periodic amorphous cell of about 72 metal atoms, made self-consistent at the one k-point (¼, ¼, ¼). Each run begins with a rough one in PBEsol, which in a charged cell gives a BRMIX warning, as it starts from neutral atoms. Every run is a single point at a structure that r²SCAN relaxed in our DFT code, in a cell that a learned potential had quenched. A defect's structure is a minimum from a search about one site. It needn't be the lowest there, nor its charge the stable one. The cell has one defect for about 100 O, and a uniform background cancels any charge. Its O are matched to the perfect film's by the least movement, which also names any vacant site, and a distance from the defect is from the nearest of that site and its H. r²SCAN and LAK are meta-GGAs, and HSE06 is a screened hybrid. A shift is a core electron's binding energy, as XPS sees it, less its element's mean in the perfect cell. An initial-state shift has no hole, and is that of the depth of r²SCAN's 1s level, for the metals too. A shift with the hole comes from the cost in total energy of taking an electron from one atom's O 1s, In 3d, Ga 2p or Zn 2p shell and out of the cell, while the valence electrons relax, without spin, and the atoms and the other core electrons are held. That cost less the 1s level's depth is set against its mean over eight O, or two atoms of that metal, drawn at random from the perfect cell, and the difference is added to the initial-state shift. A defect's cell is aligned with the perfect one on the levels of the half of the atoms that lie furthest from the defect. The atoms described are any hydroxyl's O, the nearest metal to any H on metal and, where electrons are trapped, the nearby metal or pair of metals whose spheres gain most s electrons in r²SCAN. Beside an H, those must also match the metals that hold the electrons in our DFT code. If that leaves no O or no metal, the most changed one is added, which is that within 4 Å whose 1s level the defect moves most, up or down. In, Ga and Zn count as bonded to O within 2.65, 2.35 and 2.5 Å, and to H within 2.45, 2.2 and 2.25, and H to O within 1.3.", "film's_making": "The film is modelled by 8 cubic, periodic and stoichiometric cells of 174 atoms, with no surface and no hydrogen of their own. A learned potential cooled each from a melt, at 10 K/ps from 1,900 to 700 K, at no pressure. r²SCAN relaxed the cells to zero pressure, though a cube keeps a shear stress of about 1 GPa, and aged them: it put a vacancy (neutral, and +2) or a proton at each O, or a hydride beside each metal atom, relaxed, undid that and relaxed again, and kept any form that was over 0.04 eV lower with no O–O or metal–metal bond. A wider search can still find lower ones. A sputtered or ALD film isn't made so, and its structure may differ.", "known_errors": "An initial-state shift can have the wrong sign beside a defect: in our first 450 or so defects, r²SCAN's hole added 0.4 to 1.0 eV at a hydroxyl, and took 0.3 to 1.0 eV from a metal with trapped electrons, 0.2 ± 0.1 from a hydride's metal and 0.1 ± 0.2 from an O beside a vacancy. Beside a charged defect that was alone, with no free carriers, the shifts would be roughly 0.2 eV higher for each positive charge and lower for each negative one, which can be 100% of them, and that isn't added. The few drawn atoms leave the zero of the shifts with a hole unsure by about 0.04 eV, or 8% of a shift of 0.5 eV. In five defects' cells, a cutoff of 600 eV or four k-points moved r²SCAN's shifts by at most 0.01 eV, or 2% of their mean size. Between gases, such shifts were within about 5% of those of PySCF with all electrons, though each metal had only two or three gases. No larger cell was tried, and no second code has repeated a film.", "lab_check": "Against hydroxyls' measured O 1s shifts in eight crystalline hydroxides and oxyhydroxides, r²SCAN's were 14% (0.16 eV) off on average, mostly too small, which passes our bar of 25%. LAK's and HSE06's were 12% off. In amorphous InGaZnO₄, ZnGa₂O₄ and ZnAl₂O₄, seven separations of O 1s from a metal's line, less the same in that metal's own oxide, were 92% (0.23 eV) off in r²SCAN, which misses that bar, though the sources themselves scatter by 0.1 to 0.3 eV. The shifts of metal–metal bonds in GaSe and InSe had the right sign and were 33% too small, but are too few for a test. No shift at a vacancy or a hydride was checked.", "series": "XPS shifts: added H atoms in amorphous Ga–Zn oxide (Ga:Zn = 5:1)", "cell": {"name": "cell 2, site 108", "atoms_with_no_defect": "Ga60 Zn12 O102", "side_Å": 12.89, "film's_density_g/cm³": 5.2}, "charge": "−1", "hydrogen_is": "H on metal", "atoms_within_4_Å_of_the_defect_or_described_below,_by_their_numbers_in_this_cell,_xyz_in_Å": "H 174: 0.00 0.00 0.00; Ga 41: -0.46 0.07 -1.47; Ga 47: -0.67 1.56 1.12; O 108: 1.16 1.57 1.39; O 126: -2.30 0.70 0.79; O 138: 0.77 1.04 -2.46; O 104: 2.68 -0.63 -0.76; O 102: -0.85 -1.55 -2.27; O 133: -2.17 0.75 -1.98; O 74: -1.16 2.83 -0.14; O 140: -2.12 -2.27 0.39; Ga 27: 2.52 0.66 -1.94; Zn 64: -0.82 -3.03 -0.97; O 107: 1.52 -2.09 2.22; Ga 36: -2.92 1.98 -0.49; O 169: 0.83 -3.51 -0.13; Ga 8: 2.68 2.43 0.70; O 118: 0.13 0.22 3.68; Ga 20: 1.85 1.08 3.10; O 88: -1.16 2.40 2.72; O 154: 2.96 2.30 -1.08", "about_this_form": ["This form came from a search for H on metal, which usually isn't the lowest at this charge: in r²SCAN a hydroxyl beside a metal–metal bond is often lower.", "The film doesn't go back once this defect is undone, so its changes include a lasting rearrangement."], "atoms": [{"line": "O 1s of atom 126", "is": "the most changed O within 4 Å", "neighbours_(and_how_many_O_each_metal_has)": "Ga at 1.88 Å (4 O), Ga at 1.91 Å (6 O), Zn at 1.94 Å (4 O)", "from_the_defect_Å": 2.53, "in_the_perfect_film": "Ga at 1.83 Å (4 O), Ga at 1.87 Å (4 O), Ga at 1.95 Å (5 O)", "moved_from_there_Å": 1.0, "initial-state_shift_in_r²SCAN_eV": -0.75, "of_which_the_change_from_the_perfect_film_eV": -1.34, "shift_with_the_hole_eV": {"r²SCAN": -0.88, "LAK": -0.9, "HSE06": -0.9}}, {"line": "Ga 2p of atom 41", "is": "the nearest metal to an H on metal", "neighbours": "O at 1.85, 1.85 and 1.91 Å; H at 1.55 Å; nearest metal Ga at 2.73 Å", "from_the_defect_Å": 1.55, "in_the_perfect_film": "O at 1.81, 1.83, 1.87 and 1.89 Å; nearest metal Ga at 2.71 Å", "moved_from_there_Å": 0.34, "initial-state_shift_in_r²SCAN_eV": 0.12, "of_which_the_change_from_the_perfect_film_eV": -0.16, "shift_with_the_hole_eV": {"r²SCAN": -0.01, "LAK": -0.04, "HSE06": -0.04}}], "other_atoms_within_4_Å": {"columns": "the atom (and its neighbours), its distance from the defect in Å, its initial-state shift in r²SCAN, and the change in that from the perfect film, in eV", "rows": ["Ga 47 (4 O and 1 H, was 4 O) 2.04 -0.01 0.00", "O 108 (Ga3) 2.40 0.30 -0.42", "O 138 (Ga2Zn) 2.78 0.33 0.16", "O 104 (Ga2) 2.85 -0.84 0.07", "O 102 (Ga2Zn) 2.88 -0.11 -0.21", "O 133 (Ga4) 3.04 0.19 0.15", "O 74 (Ga3) 3.07 -0.24 0.06", "O 140 (Ga2Zn) 3.13 -0.12 -0.11", "Ga 27 (4 O) 3.25 -0.28 0.16", "Zn 64 (4 O) 3.28 -0.21 -0.18", "O 107 (Ga3) 3.40 -0.41 -0.62", "Ga 36 (6 O, was 5 O) 3.56 -0.16 -0.55", "O 169 (Ga2Zn) 3.61 -0.42 0.00", "Ga 8 (4 O) 3.68 0.20 0.03", "O 118 (Ga3) 3.68 0.30 -0.12", "Ga 20 (5 O) 3.77 0.15 -0.36", "O 88 (Ga3) 3.80 0.13 0.11", "O 154 (Ga2Zn) 3.90 0.63 0.28"]}, "initial-state_shifts_in_r²SCAN_of_the_cell's_102_O": {"mean_change_from_the_perfect_film_of_the_13_within_4_Å_eV": -0.15, "greatest_eV": {"here": 0.74, "at_the_same_sites_in_the_perfect_film": 0.72}, "number_over_+0.8_eV": {"here": 0, "at_the_same_sites_in_the_perfect_film": 0}}, "rough_addition_to_the_shifts_beside_the_defect_if_it_were_alone,_with_no_background_or_free_carriers,_as_a_point_charge_in_the_film's_calculated_static_permittivity_eV": -0.24, "mean_seconds_for_one_hole_on_16_vCPUs,_with_the_last_two_starting_from_r²SCAN's_orbitals": {"the start in PBEsol": 266, "r²SCAN": 308, "LAK": 290, "HSE06": 2877}, "run_times": ["r²SCAN ground state, with core levels and field gradients, in VASP, 2 runs (174 to 175 atoms): 493 to 763 s each on 16 vCPUs (AMD EPYC, Intel Xeon).", "single points with a core hole in r²SCAN, then LAK, then HSE06, in VASP, 2 runs (175 atoms): 3,735 to 3,752 s each on 16 vCPUs (AMD EPYC, Intel Xeon).", "LAK ground state, with core levels and field gradients, in VASP (175 atoms): 818 s on 16 vCPUs (AMD EPYC).", "HSE06 ground state, with core levels and field gradients, in VASP (175 atoms): 3,558 s on 16 vCPUs (AMD EPYC)."]}